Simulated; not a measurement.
{"formula": "Na2Ce2NpS6", "space_group": "C2/m", "property": "magnetic ordering temperature, exchange couplings and magnons", "method": {"name": "r²SCAN+rVV10 fit to collinear orders' energies, with a classical Monte Carlo", "program": "The DFT code and UppASD 6.0.2", "known_error": "Our tests had too few crystals with such spins to give its error."}, "notes": ["These values belong to the calculated collinear order, which may well not be the real one, and another order would have others.", "The Curie–Weiss temperature is much rougher than an ordering temperature, and can have the wrong sign where couplings compete.", "The remaining notes are on the crystal's structure and ground state.", "r²SCAN leaves the 4f electron of trivalent Ce at the Fermi level, which can make an insulator a metal. A partly filled 4f shell has several states in r²SCAN, and a calculation can end in one that is up to 0.1 eV per atom above the lowest.", "A partly filled 5f shell has several states in r²SCAN, and a calculation can end in one that is up to 0.1 eV per atom above the lowest, with another gap and another ranking of the magnetic orders.", "The ground state's moments on neptunium are the spins alone, without the orbital moments that spin–orbit coupling brings. The real moments on neptunium, and their order, may be quite different, or they may vanish.", "r²SCAN puts the filled 5f levels of neptunium too high and the empty ones too low, so the real gap may be much wider than r²SCAN's.", "The ground state's two gaps alone don't show whether spin–orbit coupling has inverted the bands.", "r²SCAN+rVV10 can choose the wrong magnetic order, or give one to a crystal that really has none."], "caution": "Some of these results are doubtful; see the notes after them.", "values": {"curie_temperature_K": null}, "structure": {"cell": {"a": 7.173, "b": 12.292, "c": 6.889, "beta": 110.09}, "sites": [["Na", "4g", 0, 0.1693, 0], ["Ce", "4h", 0, 0.3354, 0.5], ["Np", "2c", 0, 0, 0.5], ["S", "4i", 0.2374, 0, 0.2705], ["S", "8j", 0.2338, 0.1632, 0.7281]], "relaxed_in": "r²SCAN+rVV10", "starting_structure": "a calculated one from the Alexandria database"}, "ground_state": {"method": "r²SCAN+rVV10", "program": "dft", "energy_above_hull_meV_per_atom": 63, "magnetic_order": "ferromagnetic", "kind_of_order_is_decided_in_this_method": false}, "notes_on_the_results": {"notes": ["The fit is too poor for any of the figures below to be given as a value. Such a misfit comes from couplings of more than two spins, from orbitals that are filled differently in different orders, or from longer couplings than could be fitted.", "The couplings are from the energies of collinear orders, with the relaxed crystal held. 30 runs were made, in cells of up to 22 atoms, of which 2 are left out, for moments that changed their sizes or directions. The k-meshes have 32 to 80 points.", "They are fitted to E = −Σ J e·e over pairs of unit vectors, so a positive J favours parallel spins. There are 7 couplings, out to 6.9 Å, which take in those of longer bonds. Of the couplings, 5 are too small to tell from none, and taken as none. The fit misses the energies by 11 meV per spin, where those energies span 62 meV per spin. The spins are Ce 0.9 and Np 3.1 μB, by the orders' net moments. Spin–orbit coupling is left out, and the functional describes the f moments of Ce and Np badly, so what follows may be far from the truth.", "The chief couplings in meV, each with the first atom's number of such neighbours: Ce–Ce +23.4 (1 at 4.05 Å), +13.7 (2 at 4.16 Å).", "All of one atom's couplings add up to: Ce +50.8, Np 0.00 meV.", "In the model this order is stable against every small turn, so no spiral, canting or other order lies lower.", "In a classical Monte Carlo (UppASD) it orders at 66 K, against 197 K in mean field. In one direction its order has next to no stiffness, since its layers or chains are hardly coupled or since couplings cancel, and a lone layer or chain of such spins never quite orders. So the Monte Carlo's figure is only an estimate: the temperature at which the order spreads across the finite sample that was simulated, or across one of its layers. Whether and where the real crystal orders would depend on its anisotropy and on quantum fluctuations, which are left out. The Curie–Weiss temperature is +31 K for these classical spins.", "Magnons, by UppASD's linear spin-wave theory without anisotropy: their band is 215 meV wide, and some spins twist almost freely, at least in one direction, so no stiffness is given for the long waves.", "With the same couplings, quantum spins that all had one S would have mean-field and Curie–Weiss temperatures (S + 1)/S times as large as these classical ones. But the model's moments differ in size, and if the real spins do too, no such factor holds.", "The remaining notes are on the crystal's structure and ground state.", "The magnetic order is undecided, since the lowest states are too close to rank with confidence."]}, "run_times": {"this_property": ["r²SCAN+rVV10 single point, 30 runs (spin-polarised): from 46 s to 22 min (both of those: 22 atoms, 45 k-points) on 16 vCPUs, summing to 3.3 h.", "UppASD, classical Heisenberg Monte Carlo temperature scan with the model's ground state and spin waves (3 spins and 3 couplings per cell, supercells of some thousands of spins): 22 s on 16 vCPUs (Intel Xeon).", "Together these used 53 vCPU-hours."]}}